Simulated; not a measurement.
{"formula": "PbO", "space_group": "Pbcm", "property": "barrier to an ion's migration", "of": {"ion": "Pb", "charge": 2, "mechanism": "vacancy", "path": "the easiest"}, "method": {"name": "r²SCAN+rVV10 in a supercell, on paths from nudged elastic bands in the learned potential PET-MAD", "program": "The DFT code, with UPET 0.3.1 and ASE 3.30 for the paths", "known_error": "For doubly charged ions in crystals without moments we have compared only four barriers with measurements, which plain r²SCAN missed by 0.1 to 0.3 eV, three of them too low."}, "notes": ["The barrier is the least energy, above the lowest form of one isolated vacancy, at which the hops that were found join into an endless path. The energy to make the vacancy, its binding to other defects, and zero-point motion are left out.", "The supercell has 64 atoms and repeats every 11.1 Å, with the crystal's lattice held. The vacancy is made by removing Pb²⁺, against a uniform background charge, so no polaron goes with it.", "The potential's own figures and the size corrections come from structures that the learned potential PET-MAD relaxed and DFT didn't. The potential was trained on r²SCAN, and has no notion of charge.", "Each energy has its own size correction, for the strain between the defect and its periodic copies, which the potential finds in a cell of 256 atoms. By a sum over point charges, the charge's interaction with its copies makes the barrier too high by about 0.5 eV divided by the static permittivity, which wasn't calculated.", "The search follows a limited number of forms and hops, and can miss a lower path.", "Fixed settings of the search for hops, unless a run says otherwise: BFGS relaxes the defect's forms to 0.015 eV/Å or for 150 steps, whichever comes first. Each hop is first relaxed halfway along, in up to 5 of the roomiest ways past the atoms in between. Only hops that may bear on a barrier, and a few more, get a band, by one of those ways. Another way gets one only if its middle lies below that band's top, so a lower way can be missed. A band starts with 5 to 9 images between its ends, and has springs of 1 eV/Å² and the improved tangent. FIRE moves it to 0.3 eV/Å or for 25 steps, and then, with its top image climbing and looser limits for the others, to 0.04 eV/Å or for 80 steps. A band that passes a resting place is split there. A top image that hasn't settled is then moved on its own, by BFGS. A hop is given up if its ends relax to other places, if over 0.12 eV/Å is left on its top image, or if an atom jumps over 2.2 Å between images. In a larger cell BFGS relaxes each form and saddle to 0.01 eV/Å or for 110 steps, with a saddle kept from moving along its band. Any band still running 120 minutes into the search is stopped, and so is any relaxation at 180 minutes.", "Fixed settings of DFT's correction of a hop: it takes up to 10 quasi-Newton steps, which start from the potential's force constants and move no atom over 0.2 Å. They end once the next is predicted to change the energy by under 0.02 eV, or 0.06 after the last that is allowed, and that change is added. A saddle whose first forces reach 0.15 eV/Å (rms) is also tested by a step off it, if any step is left.", "The values leave out spin–orbit coupling.", "The remaining notes are on the crystal's structure and ground state.", "The gap in r²SCAN+rVV10 is typically 20 to 30% too narrow, by our tests.", "With spin–orbit coupling a gap in r²SCAN+rVV10 is usually too narrow, so it needn't be nearer the real one than the gap without."], "caution": "Some of these results are doubtful; see the notes after them.", "values": {"barrier_eV": 0.46, "path_crosses_the_crystal": "along c", "hops_calculated_in_DFT": [{"between": "two Pb sites", "length_Å": 3.72, "direction": "along ⟨011⟩", "saddle_above_the_lowest_form_eV": 0.46}], "neighbours_of_the_moving_ion": {"at_the_limiting_saddle": "4 O at 2.23 to 2.47 Å and 4 Pb at 3.26 to 3.81 Å", "nearest_other_atom_there": "O at 3.56 Å", "nearest_O_there_had_they_not_moved": "2.17 to 2.78 Å", "nearest_O_when_it_is_on_its_lattice_site": "4 at 2.23 to 2.46 Å"}, "size_correction_in_the_barrier_eV": -0.03, "by_the_learned_potential_alone": {"barrier_eV": 0.49, "energies_along_the_limiting_hop_without_size_correction_eV": [0.01, 0.19, 0.46, 0.52, 0.52, 0.52, 0.46, 0.2, 0.0], "limiting_hop_bows_by_Å": 0.1}}, "structure": {"cell": {"a": 5.93, "b": 5.509, "c": 4.706}, "sites": [["Pb", "4d", 0.2298, 0.0109, 0.25], ["O", "4d", 0.1329, 0.407, 0.25]], "relaxed_in": "r²SCAN+rVV10", "starting_structure": "a measured one from the Crystallography Open Database"}, "ground_state": {"method": "r²SCAN+rVV10", "program": "dft", "energy_above_hull_meV_per_atom": 0, "magnetic_order": "none"}, "notes_on_the_results": {"notes": ["On the potential's vacancy and saddle, r²SCAN+rVV10 found forces of 0.07 eV/Å (rms). Relaxing them in r²SCAN+rVV10 moved atoms by up to 0.07 Å. That took 1 step for the vacancy and 1 step for the saddle.", "Of 8 candidate hops, the potential has a finished band for 6. With no correction for the cell's size, it has the limiting hop's top at 0.52 eV. The lowest hops that this calculation left to the potential are one of 3.53 Å along ⟨011⟩, with its top at 1.29 eV; one of 3.60 Å, at 1.36 eV; one of 3.87 Å along ⟨110⟩, at 2.00 eV. Those with no finished band include one of 4.23 Å along ⟨110⟩, whose roughly relaxed middle lies at 2.26 eV.", "By the potential alone, on structures that it relaxed and with its size corrections, joining hops into one network in the bc plane takes 0.77 eV more than its own easiest path.", "No barrier is given for all three directions, since the search in the learned potential failed to reach the saddle of a hop that may decide the barrier, and a second search, in PET-OMat, gave no sound path either.", "To the potential this lattice is squeezed, with a mean pressure of 1.4 GPa, which can shift its own values.", "In the supercell the potential has 0.52 eV for the saddle that limits its own easiest path, and on the same structures, with no atom moved, a second potential, PET-OMat, has 0.51 eV."]}, "run_times": {"this_property": ["The learned potential PET-MAD, relaxations and nudged elastic bands for a vacancy's hops, then single points of the smaller cell in PET-OMat (63 atoms, at least 6 paths, minima and saddles relaxed again with 255 atoms): 15 min on 16 vCPUs (AMD EPYC).", "The learned potential PET-MAD, finite-difference Hessian to precondition DFT's steps, 2 runs (63 atoms): 39 to 43 s each on 4 vCPUs.", "r²SCAN+rVV10 single point, 4 runs (63 atoms, 1 k-point, charged cell): 24 to 31 s each on 4 vCPUs (AMD EPYC), summing to 1.9 min.", "Together these used 4.2 vCPU-hours."]}}